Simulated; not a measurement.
{"formula": "NaTlZnCl4", "space_group": "P2_1/m", "property": "band gap", "method": {"name": "HSE06, without phonons or spin–orbit coupling, but for the values that name the coupling", "program": "dft", "known_error": "In our tests on ten halides of Tl or Pb, HSE06 without spin–orbit coupling missed the measured gap by 0.3 eV on average, either way."}, "notes": ["HSE06's band edges were sought on its k-mesh, at points where the ground state's bands lie at or near their edges, and where its own levels pointed to a narrower gap. So a place that symmetry doesn't fix is usually taken from those bands, and is only rough.", "The change that spin–orbit coupling makes to the gap is from HSE06 made self-consistent with it.", "In our tests on five halides of Tl or Pb, HSE06's gap with the coupling was 0.4 to 1.0 eV narrower than the measured one.", "Coordinates of k are in the reciprocal axes of the conventional cell."], "values": {"band_gap_eV": 5.24, "gap_type": "indirect", "valence_top_at": "near k = (0, 0.3, 0.5)", "conduction_bottom_at": "near k = (0.5, 0.39, 0)", "least_direct_gap_eV": 5.42, "least_direct_gap_at": "zone-boundary point k = (0, 0, 0.5)", "band_gap_with_spin_orbit_eV": 4.92, "least_direct_gap_with_spin_orbit_eV": 5.19}, "structure": {"cell": {"a": 6.572, "b": 6.839, "c": 8.453, "beta": 108.01}, "sites": [["Na", "2e", 0.2236, 0.25, 0.0569], ["Tl", "2e", 0.2446, 0.25, 0.5606], ["Zn", "2e", 0.7748, 0.25, 0.178], ["Cl", "2e", 0.551, 0.25, 0.9171], ["Cl", "2e", 0.5897, 0.25, 0.3622], ["Cl", "4f", -0.0069, 0.4954, 0.7785]], "relaxed_in": "r²SCAN+rVV10", "starting_structure": "a calculated one from the Alexandria database"}, "ground_state": {"method": "r²SCAN+rVV10", "program": "dft", "energy_above_hull_meV_per_atom": 20, "band_gap_eV": 4.57, "band_gap_with_spin_orbit_eV": 4.24, "magnetic_order": "none"}, "run_times": {"this_property": ["HSE06 single point with band energies, 2 runs (14 atoms): 15 s (12 k-points, bands at 4 k-points) and 27 s (20 k-points, bands at 8 k-points) on 16 vCPUs (Intel Xeon).", "HSE06+SOC single point with band energies (14 atoms, 12 k-points, bands at 4 k-points): 1.9 min on 16 vCPUs (Intel Xeon).", "Together these used 41 vCPU-minutes."]}}